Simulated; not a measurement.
{"formula": "BaAu2SiSe3S", "space_group": "P1", "property": "Seebeck coefficient against doping and temperature", "of": {"carriers": "electrons"}, "method": {"name": "Boltzmann equation at a constant relaxation time, on r²SCAN's bands with spin–orbit coupling and without rVV10", "program": "The DFT code and BoltzTraP2 26.3.1", "known_error": "In our tests on 18 doped crystals with gaps under 1 eV in r²SCAN, it missed 76 measured coefficients by 24 μV/K in the median, and nine in ten by under 100."}, "notes": ["BoltzTraP2 interpolated the bands from 418 k-points that symmetry leaves distinct, and misses further points near the edges by about 1 meV.", "Each mass is that of one parabolic band with as many electrons and the same conductivity or Seebeck coefficient.", "The values without an axis are for grains of all orientations side by side. In so low a symmetry the axes are the conductivity's principal ones, which are found anew at each doping and temperature.", "While one sign of carrier conducts, the coefficient depends on how the relaxation time changes with energy, and not on its length. The second set of values has scattering in proportion to the density of states, which in doped crystals missed measurements by more, nearly always falling short, and sometimes had the wrong sign.", "Doping only moves the Fermi level in the static crystal's bands, which is crude at 10²¹ per cm³. Phonon drag and polarons are left out, and whether the crystal can be so doped or so heated isn't calculated."], "caution": "Some of these results are doubtful; see the notes after them.", "values": {"net_doping_per_cm3": [1e+18, 1e+19, 1e+20, 1e+21], "seebeck_coefficient_microvolt_per_K": {"300 K": [-339, -156, -46, null], "600 K": [-432, -240, -97, null], "900 K": [-492, -303, -145, null]}, "seebeck_coefficient_with_scattering_by_density_of_states_microvolt_per_K": {"300 K": [-291, -116, -13, null], "600 K": [-376, -186, -33, null], "900 K": [-424, -231, -61, null]}, "seebeck_coefficient_by_axis_microvolt_per_K": {"best conducting": {"300 K": [-339, -156, -45, null], "600 K": [-431, -239, -94, null], "900 K": [-492, -300, -140, null]}, "second": {"300 K": [-339, -156, -45, null], "600 K": [-431, -239, -93, null], "900 K": [-486, -299, -137, null]}, "third": {"300 K": [-338, -155, -49, null], "600 K": [-434, -242, -108, null], "900 K": [-500, -314, -161, null]}}, "conductivity_over_relaxation_time_1e18_per_ohm_m_s": {"300 K": [0.094, 0.93, 8.3, null], "600 K": [0.09, 0.89, 8.0, null], "900 K": [0.085, 0.83, 7.5, null]}, "conductivity_over_relaxation_time_by_axis_1e18_per_ohm_m_s": {"best conducting": {"300 K": [0.12, 1.2, 11, null], "600 K": [0.12, 1.1, 10, null], "900 K": [0.11, 1.1, 9.5, null]}, "second": {"300 K": [0.093, 0.92, 8.2, null], "600 K": [0.089, 0.88, 7.8, null], "900 K": [0.083, 0.82, 7.2, null]}, "third": {"300 K": [0.068, 0.67, 6.0, null], "600 K": [0.065, 0.64, 6.0, null], "900 K": [0.063, 0.62, 5.9, null]}}, "undoped_seebeck_coefficient_microvolt_per_K": {"600 K": -200, "900 K": -147}, "undoped_seebeck_coefficient_with_scattering_by_density_of_states_microvolt_per_K": {"600 K": -549, "900 K": -370}, "undoped_seebeck_coefficient_by_axis_microvolt_per_K": {"best conducting": {"600 K": 49, "900 K": 35}, "second": {"600 K": -676, "900 K": -466}, "third": {"600 K": -46, "900 K": -59}}, "undoped_conductivity_over_relaxation_time_1e18_per_ohm_m_s": {"600 K": 0.00022, "900 K": 0.0093}, "undoped_conductivity_over_relaxation_time_by_axis_1e18_per_ohm_m_s": {"best conducting": {"600 K": 0.00027, "900 K": 0.011}, "second": {"600 K": 0.0002, "900 K": 0.0087}, "third": {"600 K": 0.00018, "900 K": 0.0078}}, "undoped_carriers_of_each_sign_per_cm3": {"600 K": 1500000000000000.0, "900 K": 6.8e+16}, "fermi_level_above_the_conduction_band_bottom_eV": {"300 K": [-0.04, 0.04, 0.24, null], "600 K": [-0.13, 0.0, 0.22, null], "900 K": [-0.25, -0.06, 0.19, null]}, "conductivity_mass_in_electron_masses": {"300 K": [0.3, 0.3, 0.34, null], "600 K": [0.31, 0.32, 0.35, null], "900 K": [0.33, 0.34, 0.37, null]}, "seebeck_mass_in_electron_masses": {"300 K": [0.3, 0.3, 0.33, null], "600 K": [0.31, 0.31, 0.37, null], "900 K": [0.34, 0.35, 0.42, null]}, "highest_power_factor_over_relaxation_time_1e10_W_per_m_K2_s": {"300 K": 2.9, "600 K": 10, "900 K": 20}, "doping_at_that_power_factor_per_cm3": {"300 K": 3e+20, "600 K": 4e+20, "900 K": 5e+20}, "seebeck_coefficient_at_that_power_factor_microvolt_per_K": {"300 K": -37, "600 K": -65, "900 K": -86}, "with_a_coefficient_of_at_least_100_microvolt_per_K": {"highest_power_factor_over_relaxation_time_1e10_W_per_m_K2_s": {"300 K": 2.3, "600 K": 7.4, "900 K": 20}, "doping_at_that_power_factor_per_cm3": {"300 K": 1e+19, "600 K": 9e+19, "900 K": 3e+20}, "seebeck_coefficient_at_that_power_factor_microvolt_per_K": {"300 K": -130, "600 K": -101, "900 K": -101}}, "gap_of_these_bands_eV": 0.98}, "structure": {"cell": {"a": 6.518, "b": 6.527, "c": 6.517, "alpha": 74.21, "beta": 60.23, "gamma": 60.78}, "sites": [["Ba", "1a", 0, 0, 0], ["Au", "1a", 0.1731, 0.3166, 0.3244], ["Au", "1a", 0.8344, 0.6671, 0.6837], ["Si", "1a", 0.4877, 0.5002, 0.5113], ["Se", "1a", 0.4648, 0.5118, 0.1677], ["Se", "1a", 0.5375, 0.8301, 0.4942], ["Se", "1a", 0.8411, 0.1634, 0.5232], ["S", "1a", 0.1521, 0.4924, 0.8264]], "relaxed_in": "r²SCAN+rVV10", "starting_structure": "a calculated one from the Open Quantum Materials Database"}, "ground_state": {"method": "r²SCAN+rVV10", "program": "dft", "energy_above_hull_meV_per_atom": 46, "magnetic_order": "none"}, "notes_on_the_results": {"notes": ["The bands have a gap of 0.98 eV, against a gap of 1.03 eV without spin–orbit coupling.", "Within 0.3 eV of their bottom, the conduction bands have minima at Γ (one valley) and at the zone-boundary point k = (0, 0.5, 0.5) (one valley, 0.30 eV higher). Here k is in the reciprocal axes of the conventional cell. Valleys with a barrier of under 15 meV between them count as one.", "The undoped values hang on the gap, and the coefficient above all on the assumption that electrons and holes have the same relaxation time. At 600 and 900 K they hold only for a perfect crystal, since a real one's defects can outnumber so few carriers. At 300 K the gap is too wide for the sums to give them.", "A null Seebeck coefficient at one doping is where the Fermi level would lie over 0.5 eV beyond the gap, which wasn't calculated.", "The highest power factor is sought among the dopings of 10¹⁷ to 10²¹ per cm³ that give the coefficient the carriers' own sign, and leave the Fermi level within 0.5 eV of the gap. At 300, 600 and 900 K its coefficient is under 100 μV/K in size, so the carriers' own conduction of heat would leave a poor thermoelectric.", "The remaining notes are on the crystal's structure and ground state.", "At its size, the gap in r²SCAN+rVV10 is typically 20 to 40% too narrow, by our tests, and can be under half the real one."]}, "run_times": {"this_property": ["r²SCAN single point (8 atoms, 4×4×4 k-mesh): 18 s on 4 vCPUs (AMD EPYC).", "r²SCAN single point (8 atoms, 6×6×6 k-mesh): 21 s on 16 vCPUs (AMD EPYC).", "r²SCAN single point with band energies (8 atoms, 4×4×4 k-mesh, bands at 228 k-points): 18 s on 16 vCPUs (AMD EPYC).", "r²SCAN single point with band energies (8 atoms, 4×4×4 k-mesh, bands at 30 k-points): 26 s on 4 vCPUs (AMD EPYC).", "r²SCAN+SOC single point with band energies, 3 runs (8 atoms, 4×4×4 k-mesh): from 48 s (bands at 149 k-points) to 52 s (bands at 193 k-points) on 16 vCPUs (AMD EPYC), summing to 2.5 min.", "BoltzTraP2, band interpolation and Boltzmann transport (8 atoms, 8 bands, 418 irreducible k-points): 9 s on 4 vCPUs (AMD EPYC).", "BoltzTraP2, band interpolation and search for valleys (8 atoms, 8 bands, 418 irreducible k-points): 4 s on 4 vCPUs (AMD EPYC).", "Together these used 54 vCPU-minutes."]}}